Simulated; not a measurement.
{"formula": "K2AgZnCl5", "space_group": "Cmc2_1", "property": "relaxed structure and formation energy", "method": {"name": "r²SCAN+rVV10", "program": "dft"}, "notes": ["A learned potential took the relaxation's first steps, and DFT finished it. No distortion of lower symmetry was looked for, except any that an order of spins or orbitals brings, so the crystal may be unstable against one.", "The hull is built from a list of measured and predicted phases of these elements, in the same method. Most of those were relaxed by a learned potential and then loosely by DFT, which in a few left the potential's cell as it was.", "In our tests the cohesive energies of 22 transition metals missed by 0.4 eV per atom on average, and a compound carries its elements' errors in proportion.", "A label such as K1 counts that element's sites, in the structure's order.", "The formation energy is relative to bcc K, fcc Ag, hcp Zn and Cl₂ molecules.", "Our list of phases has no other structure of this formula, so none was compared.", "r²SCAN+rVV10 puts Cu's and Ag's filled d levels too high, so such a compound's gap is typically 1 to 2 eV too narrow, and can close."], "structure": {"cell": {"a": 3.961, "b": 18.058, "c": 12.556}, "sites": [["K", "4a", 0, 0.1317, 0], ["K", "4a", 0, 0.1249, 0.368], ["Ag", "4a", 0, 0.2273, 0.7131], ["Zn", "4a", 0, 0.4365, 0.1196], ["Cl", "4a", 0, 0.044, 0.713], ["Cl", "4a", 0, 0.2965, 0.3473], ["Cl", "4a", 0, 0.3164, 0.0612], ["Cl", "4a", 0, 0.3684, 0.6853], ["Cl", "4a", 0, 0.4974, 0.9631]], "relaxed_in": "r²SCAN+rVV10", "before_relaxation": {"source": "a calculated one from the Alexandria database", "space_group": "Cmc2_1", "cell": {"a": 4.015, "b": 19.372, "c": 12.84}, "sites": [["K", "4a", 0, 0.126, 0], ["K", "4a", 0, 0.1286, 0.3669], ["Ag", "4a", 0, 0.2265, 0.722], ["Zn", "4a", 0, 0.4363, 0.1179], ["Cl", "4a", 0, 0.0399, 0.7091], ["Cl", "4a", 0, 0.2951, 0.3532], ["Cl", "4a", 0, 0.3229, 0.0698], ["Cl", "4a", 0, 0.3584, 0.6845], ["Cl", "4a", 0, 0.4946, 0.9642]]}}, "values": {"formation_energy_eV_per_atom": -1.65, "energy_above_hull_meV_per_atom": 30, "cohesive_energy_eV_per_atom": 3.12, "band_gap_eV": 2.93, "gap_is_direct": true, "least_direct_gap_eV": 2.93, "density_g_per_cm3": 3.17, "volume_Å3_per_atom": 24.95, "magnetic_order": "none", "dimensions_of_bonding": 3, "is_polar": true, "nearest_neighbours_Å": {"Zn–Cl": 2.25, "Ag–Cl": 2.57, "K–Cl": 3.03}, "neighbours": {"K1": "8 Cl (7 at 3.05 to 3.42 and 1 at 3.94 Å) [1 more Cl at 4.15 Å]", "K2": "8 Cl at 3.03 to 3.62 Å", "Ag": "6 Cl (5 at 2.57 to 2.86 and 1 at 3.31 Å) [AgCl₆ octahedron, uneven bonds, angles 74 to 104°]", "Zn": "4 Cl (1 at 2.25, 1 at 2.29 and 2 at 2.33 Å) [ZnCl₄ tetrahedron, angles 101 to 117°]", "Cl1": "2 Zn at 2.33 Å (117° apart), 1 Ag at 3.31 Å and 2 K at 3.62 and 3.94 Å", "Cl2": "2 Ag at 2.64 Å (97° apart) and 3 K (2 at 3.05 and 1 at 3.11 Å)", "Cl3": "1 Zn at 2.29 Å, 2 Ag at 2.86 Å and 3 K (2 at 3.31 and 1 at 3.42 Å)", "Cl4": "1 Ag at 2.57 Å and 4 K (2 at 3.03 and 2 at 3.06 Å)", "Cl5": "1 Zn at 2.25 Å and 4 K (2 at 3.17 and 2 at 3.20 Å)"}, "shortest_distances_of_other_pairs_Å": {"Ag–Zn": 3.75, "K–Ag": 3.85, "K–Zn": 3.89, "K–K": 3.96, "Ag–Ag": 3.96, "Zn–Zn": 3.96}, "lowest_mixture_of_other_formulas": [{"formula": "K2ZnCl4", "space_group": "Pna2_1", "share_of_atoms": 0.778, "formation_energy_eV_per_atom": -1.967}, {"formula": "AgCl", "space_group": "Fm-3m", "share_of_atoms": 0.222, "formation_energy_eV_per_atom": -0.673, "structure_is_from": "the Materials Project"}], "energy_above_that_mixture_meV_per_atom": 30}, "notes_on_the_results": {"notes": ["Through its 6 Cl, Ag shares edges with 2 Ag and 2 Zn. Through its 4 Cl, Zn shares edges with 2 Ag, and corners with 2 Zn (Zn–Cl–Zn 117°). That count leaves out K.", "No moments survive from a start with parallel spins.", "The band gap is direct, at Γ. The valence bands are as high at the zone-boundary point k = (0, 1, 0), to within 0.01 eV. Here k is in the reciprocal axes of the conventional cell."], "on_the_method": {"known_error": "On compounds with a large volume per atom in our tests, it missed measured formation enthalpies by 0.06 eV per atom and volumes by 1.7% on average. Its competing phases and elements may have used any of our builds. Put on one zero, their energies agreed within 0.13 meV per atom in nine of ten, but about one magnetic run in fifty ended in another state."}}, "run_times": {"relaxation_and_ground_state": ["The learned potential PET-MAD, first guess at the structure, which DFT may not use (18 atoms): 13 s on 4 vCPUs (AMD EPYC).", "r²SCAN+rVV10 single point (18 atoms, 20 k-points, spin-polarised): 53 s on 4 vCPUs (Intel Xeon).", "r²SCAN+rVV10 single point (18 atoms, 80 k-points): 21 s on 16 vCPUs (Intel Xeon).", "r²SCAN+rVV10 relaxation (18 atoms, 20 k-points, 7 steps): 24 s on 16 vCPUs (Intel Xeon).", "r²SCAN+rVV10 single point with band energies (18 atoms, 24 k-points, bands at 48 k-points): 8 s on 16 vCPUs (AMD EPYC).", "r²SCAN+rVV10 single point with band energies (18 atoms, 24 k-points, bands at 8 k-points): 34 s on 4 vCPUs (Intel Xeon).", "Together these used 21 vCPU-minutes."]}}